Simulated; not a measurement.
{"formula": "Sr4AuN2", "space_group": "Cmcm", "property": "relaxed structure and formation energy", "method": {"name": "r²SCAN+rVV10", "program": "dft"}, "notes": ["A learned potential took the relaxation's first steps, and DFT finished it. No distortion of lower symmetry was looked for, except any that an order of spins or orbitals brings, so the crystal may be unstable against one.", "The values with spin–orbit coupling rest on a further run, with no atom moved. All the others leave it out.", "The hull is built from a list of measured and predicted phases of these elements, in the same method. Most of those were relaxed by a learned potential and then loosely by DFT, which in a few left the potential's cell as it was.", "In our tests the cohesive energies of 22 transition metals missed by 0.4 eV per atom on average, and a compound carries its elements' errors in proportion.", "The states at the Fermi level are averaged over about 0.1 eV.", "A label such as Sr1 counts that element's sites, in the structure's order.", "The formation energy is relative to fcc Sr (ferromagnetic in r²SCAN+rVV10, unlike the real metal; the moments lower that metal by about 8 meV per Sr atom), fcc Au and N₂ molecules.", "Our list of phases has no other structure of this formula, so none was compared."], "structure": {"cell": {"a": 3.924, "b": 12.901, "c": 13.458}, "sites": [["Sr", "4a", 0, 0, 0], ["Sr", "4c", 0, 0.4275, 0.25], ["Sr", "8f", 0, 0.2618, 0.5997], ["Au", "4c", 0, 0.1166, 0.25], ["N", "8f", 0, 0.3629, 0.0665]], "relaxed_in": "r²SCAN+rVV10", "before_relaxation": {"source": "a calculated one from the Alexandria database", "space_group": "Cmcm", "cell": {"a": 3.967, "b": 13.115, "c": 13.646}, "sites": [["Sr", "4a", 0, 0, 0], ["Sr", "4c", 0, 0.4263, 0.25], ["Sr", "8f", 0, 0.2609, 0.5994], ["Au", "4c", 0, 0.1154, 0.25], ["N", "8f", 0, 0.3622, 0.066]]}}, "values": {"formation_energy_eV_per_atom": -0.67, "energy_above_hull_meV_per_atom": 76, "cohesive_energy_eV_per_atom": 3.7, "band_gap_eV": 0.0, "states_at_fermi_level_per_eV_per_atom": 0.35, "unenhanced_sommerfeld_coefficient_mJ_per_K2_per_mol_of_atoms": 0.82, "density_g_per_cm3": 5.61, "volume_Å3_per_atom": 24.33, "magnetic_order": "none", "formation_energy_with_spin_orbit_eV_per_atom": -0.668, "band_gap_with_spin_orbit_eV": 0.0, "states_at_fermi_level_with_spin_orbit_per_eV_per_atom": 0.4, "dimensions_of_bonding": 3, "is_polar": false, "nearest_neighbours_Å": {"Sr–N": 2.58, "Sr–Au": 3.13}, "neighbours": {"Sr1": "4 N at 2.79 Å, 2 Sr at 3.63 Å and 2 Au at 3.69 Å [SrN₄ square]", "Sr2": "2 N at 2.61 Å (143° apart) and 2 Au at 3.13 Å", "Sr3": "3 N (2 at 2.58 and 1 at 2.59 Å) and 2 Au at 3.23 Å [SrN₃, with angles of 99°]", "Au": "8 Sr (2 at 3.13, 4 at 3.23 and 2 at 3.69 Å)", "N": "6 Sr at 2.58 to 2.79 Å [NSr₆ octahedron, angles 81 to 99°]"}, "shortest_distances_of_other_pairs_Å": {"Sr–Sr": 3.34, "Au–Au": 3.92}, "lowest_mixture_of_other_formulas": [{"formula": "Sr8AuN4", "space_group": "R-3m", "share_of_atoms": 0.619, "formation_energy_eV_per_atom": -0.737, "structure_is_from": "Alexandria"}, {"formula": "Sr2AuN", "space_group": "Cmcm", "share_of_atoms": 0.381, "formation_energy_eV_per_atom": -0.762, "structure_is_from": "the Materials Project"}], "energy_above_that_mixture_meV_per_atom": 76}, "notes_on_the_results": {"notes": ["Through its 4 N, Sr1 shares edges with 4 Sr, and corners with 12 Sr (Sr–N–Sr 92 to 171°). Through its 2 N, Sr2 shares corners with 10 Sr (Sr–N–Sr 92 to 168°). Through its 3 N, Sr3 shares edges with 3 Sr, and corners with 9 Sr (Sr–N–Sr 92 to 171°). That count leaves out Au.", "No moments survive from a start with parallel spins."], "on_the_method": {"known_error": "On compounds with a large volume per atom in our tests, it missed measured formation enthalpies by 0.06 eV per atom and volumes by 1.7% on average. Its competing phases and elements may have used any of our builds. Put on one zero, their energies agreed within 0.13 meV per atom in nine of ten, but about one magnetic run in fifty ended in another state."}}, "run_times": {"relaxation_and_ground_state": ["The learned potential PET-MAD, first guess at the structure, which DFT may not use (14 atoms): 9 s on 4 vCPUs (AMD EPYC).", "r²SCAN+rVV10 single point, 2 runs (14 atoms): 15 s (96 k-points, light settings) and 25 s (24 k-points, spin-polarised) on 4 vCPUs (AMD EPYC).", "r²SCAN+rVV10 single point, 2 runs (14 atoms): 11 s (96 k-points, spin-polarised, light settings) and 15 s (324 k-points) on 16 vCPUs (AMD EPYC).", "r²SCAN+rVV10 relaxation (14 atoms, 180 k-points, 6 steps): 19 s on 16 vCPUs (AMD EPYC).", "r²SCAN+rVV10 single point with band energies (14 atoms, 180 k-points, bands at 124 k-points): 24 s on 16 vCPUs (AMD EPYC).", "r²SCAN+rVV10 single point with density of states (14 atoms, 96 k-points, 768-point k-mesh for the density of states): 14 s on 16 vCPUs (AMD EPYC).", "r²SCAN+rVV10+SOC single point with density of states (14 atoms, 96 k-points, 768-point k-mesh for the density of states): 49 s on 16 vCPUs (AMD EPYC).", "Together these used 38 vCPU-minutes."]}}